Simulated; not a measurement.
{"formula": "SrCu3Ga2", "space_group": "P6/mmm", "property": "Bader charges", "method": {"name": "r²SCAN, with Bader's analysis of the density", "program": "our DFT code", "known_error": "In our tests on over 100 crystals, our DFT code's and VASP's mean charges of an element differed by 0.01 e in the median, and by about 0.3 e at most, in perchlorates, where our DFT code's match a calculation with all the electrons."}, "notes": ["A Bader charge is not an oxidation state: in a salt it's usually smaller, and in an alloy it also counts how the atoms share the space.", "Our own script averages the atoms' charges, and gives any maximum of the density on a bond between two like atoms of a non-metal or metalloid to those atoms.", "Electrons between the atoms, as in an electride, count as an atom's unless the density has a maximum there."], "values": {"mean_charges_e": {"Sr": 1.33, "Cu": -0.38, "Ga": -0.09}, "mean_basin_volumes_Å3": {"Sr": 18.1, "Cu": 16.9, "Ga": 16.7}}, "structure": {"cell": {"a": 5.446, "c": 3.972}, "sites": [["Sr", "1a", 0, 0, 0], ["Cu", "3g", 0.5, 0, 0.5], ["Ga", "2c", "1/3", "2/3", 0]], "relaxed_in": "r²SCAN", "starting_structure": "a calculated one from the Alexandria database"}, "ground_state": {"method": "r²SCAN", "program": "our DFT code", "energy_above_hull_meV_per_atom": 84, "magnetic_order": "none"}, "notes_on_the_results": {"notes": ["The remaining notes are on the crystal's structure and ground state.", "Another structure of this formula, one from Alexandria in space group Cmcm, lies 42 meV per atom below the crystal."]}, "run_times": {"this_property": ["Our DFT code, r²SCAN single point with Bader charges (6 atoms, 1,053 k-points): 26 s on 4 vCPUs (Intel Xeon)."]}}